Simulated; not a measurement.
{"formula": "Cs2AgF4", "space_group": "Cmce", "property": "relaxed structure and ground state", "method": {"name": "vdW-DF-cx", "program": "VASP 6.6.1", "in_general": "The crystal is relaxed with density functional theory in VASP, a plane-wave PAW code, using vdW-DF-cx, a nonlocal van der Waals functional, with spin. DFT starts from a learned potential's guess (PET-MAD or PET-OMat) where that lies near the starting structure, and from the starting structure too where the guess goes far. A few collinear magnetic orders are tried wherever a moment survives, and the relaxation keeps the starting symmetry unless such an order lowers it. All this is at 0 K, for perfectly ordered crystals, without zero-point energy, spin–orbit coupling or a Hubbard U. VASP gives the energies, forces and stresses, and our own optimiser moves the atoms and the cell, with the stress corrected for the finite cutoff.", "caveats": ["An early structure has it in I4/mmm. This is the accepted orthorhombic one, with long and short Ag–F bonds in each layer."]}, "structure": {"cell": {"a": 14.351, "b": 6.404, "c": 6.404}, "sites": [["Cs", "8d", 0.3573, 0, 0], ["Ag", "4a", 0, 0, 0], ["F", "8d", 0.1504, 0, 0], ["F", "8f", 0, 0.2343, 0.2343]], "relaxed_in": "vdW-DF-cx", "starting_structure": "a calculated one from the Materials Project", "before_relaxation": {"space_group": "Cmce", "cell": {"a": 14.291, "b": 6.435, "c": 6.434}, "sites": [["Cs", "8d", 0.3566, 0, 0], ["Ag", "4a", 0, 0, 0], ["F", "8d", 0.1494, 0, 0], ["F", "8f", 0, 0.2325, 0.2307]]}}, "values": {"volume_Å3_per_atom": 21.02, "density_g_per_cm3": 5.07, "formation_energy_eV_per_atom": -2.176, "band_gap_eV": 0.41, "least_direct_gap_eV": 0.43, "magnetic_order": "antiferromagnetic", "net_spin_moment_μB_per_formula_unit": 0.0, "largest_atomic_spin_moment_μB": 0.44}, "notes_on_the_results": {"notes": ["Relaxed Cs₂AgF₄: space group Cmce, 14 atoms in the primitive cell, 21.02 Å³ per atom, 5.07 g/cm³", "Neighbours: Cs has 9 F (1 at 2.97, 4 at 3.06 and 4 at 3.20 Å). Ag has 6 F (2 at 2.12, 2 at 2.16 and 2 at 2.41 Å) [AgF₆ octahedron, uneven bonds]. F1 has 1 Ag at 2.16 Å and 5 Cs (1 at 2.97 and 4 at 3.20 Å). F2 has 2 Ag at 2.12 and 2.41 Å (180° apart) and 4 Cs at 3.06 Å. The shortest Cs–Ag distance is 3.80 Å.", "DFT ends in this structure both from the starting structure and from a learned potential's guess.", "Formation energy: −2.176 eV per atom, from bcc Cs (space group Im-3m), fcc Ag (space group Fm-3m) and F₂ molecules.", "Magnetism: antiferromagnetic, with no net moment. Spins are opposed in half of the Ag–Ag pairs at 4.53 Å and in half at 6.40 Å. The pairs that F bridges at over 140° are Ag–F–Ag at 4.53 Å (180°), half opposed. The moments within atomic spheres, whose radii are about 0.4 of each atom's shortest bond and so grow with it, are Ag ±0.44, F1 ±0.10, F2 ±0.10 μB.", "This is the lowest state found from eight collinear starts. On the structure relaxed from parallel spins, rougher runs with fewer k-points give the states these energies in meV per Ag, by the share of Ag–Ag pairs that are opposed: this order (half at 4.55 Å, half at 6.44 Å and half at 7.84 Å), −9.9; none at 4.55 Å, none at 6.44 Å and all at 7.84 Å, −6.0; parallel, 0; half at 4.55 Å, all at 6.44 Å and half at 7.84 Å, +7.8; all at 4.55 Å, none at 6.44 Å and none at 7.84 Å, +18.0. With each relaxed and with the full k-points, this state lies 5.3 meV per Ag below parallel spins. The list leaves out further states, from −4.1 up.", "Band gap (vdW-DF-cx): 0.41 eV, indirect. The least direct gap is 0.43 eV. That is in the zone of the magnetic cell, which is twice as large as the crystal's primitive cell and folds its bands."]}, "run_times": {"this_calculation": ["VASP, vdW-DF-cx single point, 10 runs (14 atoms): from 63 s (16 k-points, spin-polarised, light settings) to 7.3 min (192 k-points, spin-polarised) on 16 vCPUs, summing to 32 min.", "VASP, vdW-DF-cx single point, 9 runs (28 atoms, spin-polarised): from 3.4 min (24 k-points, light settings) to 10 min (48 k-points) on 32 vCPUs, summing to 56 min.", "The learned potential PET-OMat, finite-difference Hessian to precondition DFT's relaxation, 4 runs: from 10 s (14 atoms) to 11 s (28 atoms) on 4 vCPUs (AMD EPYC), summing to 43 s.", "VASP, vdW-DF-cx relaxation, 2 runs (14 atoms, spin-polarised): 4.3 min (16 k-points, 3 steps) and 15 min (72 k-points, 6 steps) on 16 vCPUs (Intel Xeon).", "VASP, vdW-DF-cx relaxation, 2 runs (28 atoms, spin-polarised, 3 steps): 19 min (48 k-points) and 23 min (45 k-points) on 32 vCPUs (AMD EPYC).", "VASP, vdW-DF-cx single point with band energies (28 atoms, 48 k-points, bands at 106 k-points, spin-polarised): 45 min on 32 vCPUs (Intel Xeon).", "Together these used 90 vCPU-hours."]}}